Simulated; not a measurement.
{"formula": "Cs2TlPaBr8", "space_group": "P2/m", "property": "electric field gradients and quadrupole couplings", "method": {"name": "r²SCAN+rVV10", "program": "dft", "known_error": "In our tests on 74 crystals, 83 quadrupole couplings of various elements lay typically 10% from the measured ones, and within 25% four times in five, though small ones can be far off."}, "notes": ["The gradients are for atoms at rest. Vzz is the tensor's principal value of largest size. A coupling is the size of eQVzz/h, for the isotope's tabulated quadrupole moment Q (Stone, IAEA, INDC(NDS)-0833, 2021). A site's number counts its element's sites in the structure's order.", "Spin–orbit coupling is left out, which can move the gradients at and beside Tl and Pa. In our tests it moved some heavy elements' by next to nothing, and Bi's in Bi₂Se₃ by over half.", "We haven't compared a gradient at Tl with measurement, so the known error doesn't cover it.", "The remaining notes are on the crystal's structure and ground state.", "Few compounds of Pa have been made, so a missing competing phase is likelier than usual.", "Where empty 5f levels set the gap, that in r²SCAN+rVV10 can be far narrower than a hybrid functional's, and we haven't tested it against measurement.", "With spin–orbit coupling a gap in r²SCAN+rVV10 is usually too narrow, so it needn't be nearer the real one than the gap without."], "caution": "Some of these results are doubtful; see the notes after them.", "structure": {"cell": {"a": 6.182, "b": 9.6, "c": 8.79, "beta": 84.83}, "sites": [["Cs", "2i", 0, 0.2458, 0], ["Tl", "1g", 0.5, 0, 0.5], ["Pa", "1h", 0.5, 0.5, 0.5], ["Br", "2m", 0.2189, 0, 0.2227], ["Br", "2n", 0.3165, 0.5, 0.2282], ["Br", "4o", 0.2287, 0.297, 0.6116]], "relaxed_in": "r²SCAN+rVV10", "starting_structure": "a calculated one from the Alexandria database"}, "values": {"sites": {"Cs": {"Vzz_1e21_V_per_m2": -7.52, "asymmetry": 0.54, "isotope": "133Cs", "quadrupole_coupling_size_MHz": 0.624, "highest_NQR_line_MHz": 0.13}, "Tl": {"Vzz_1e21_V_per_m2": -25.5, "asymmetry": 0.24}, "Pa": {"Vzz_1e21_V_per_m2": null}, "Br1": {"Vzz_1e21_V_per_m2": 5.3, "asymmetry": 0.03, "Vzz_axis": "towards a neighbouring Tl", "isotope": "79Br", "quadrupole_coupling_size_MHz": 39.6, "highest_NQR_line_MHz": 19.8}, "Br2": {"Vzz_1e21_V_per_m2": 11.4, "asymmetry": 0.1, "Vzz_axis": "towards a neighbouring Pa", "isotope": "79Br", "quadrupole_coupling_size_MHz": 85.2, "highest_NQR_line_MHz": 42.7}, "Br3": {"Vzz_1e21_V_per_m2": 8.08, "asymmetry": 0.56, "Vzz_axis": "towards a neighbouring Pa", "isotope": "79Br", "quadrupole_coupling_size_MHz": 60.3, "highest_NQR_line_MHz": 31.7}}}, "ground_state": {"method": "r²SCAN+rVV10", "program": "dft", "energy_above_hull_meV_per_atom": 131, "magnetic_order": "none"}, "notes_on_the_results": {"notes": ["In 10²¹ V/m², Vzz comes out as −9.93 (asymmetry 0.97) at Pa. That isn't given as a value, since the f shell may be partly filled, and this calculation can't be relied on for which of its orbitals are filled.", "By Löwdin's projections, Br1's p orbital along the axis of Vzz holds 1.76 electrons, and the two across it 1.87 each on average; Br2's p orbital along the axis of Vzz holds 1.66 electrons, and the two across it 1.80 each on average; Br3's p orbital along the axis of Vzz holds 1.64 electrons, and the two across it 1.76 each on average. These counts move charge from anions to cations, so they compare only between sites with like neighbours, and to about 0.03 electron. In our tests an imbalance of under 0.2 electron followed the gradient poorly.", "Where the asymmetry is near 1, Vzz's sign and axis say little."]}, "run_times": {"this_property": ["r²SCAN+rVV10 single point with electric field gradients (12 atoms, 72 k-points): 20 s on 16 vCPUs (Intel Xeon).", "r²SCAN+rVV10 single point (12 atoms, 72 k-points): 18 s on 16 vCPUs (Intel Xeon).", "Together these used 10 vCPU-minutes."]}}